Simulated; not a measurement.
{"material": "amorphous Ti₅₃Ta₃₆Al₁₁ oxide", "family": "amorphous high-κ oxides", "design": {"base": "Ti", "second": "Ta", "second_percent": 36, "third": "Al", "third_percent": 11, "fourth": null, "fourth_percent": 0, "nitrogen": 0}, "nominal_atomic_percent": {"Al": 3.52, "O": 68.0, "Ta": 11.52, "Ti": 16.96}, "method": "One cell of this glass, which learned potentials quenched from the melt and DFT then relaxed. One cell's values scatter about the glass's. Springs kept the hot anions from pairing. So fast a quench leaves more disorder than a real glass has, and the composition may really crystallise or unmix. VASP then calculated the cells in r²SCAN+rVV10 at one k-point, without spin. A cell counts as relaxed if no force is over 0.15 eV/Å. A learned potential proposes how the ions follow a strain or a field, and directions in which it slides are pinned. That can leave one cell's modulus a fifth too high. The moduli are Voigt's averages, an upper bound. Neighbours are counted within 1.32 times the cation's usual distance to its three nearest anions, and their means are over the cations. The mean bond length averages each kind of bond's median. The formation energy is from the elements' crystals and molecules, whose runs had their own cutoff and k-meshes, with no correction. The electrons' responses are plain r²SCAN's. The spectrum is of independent electrons on a finer mesh, with the empty bands raised by HSE06's shift. Tauc's line is fitted where α is 30,000 to 200,000 per cm, and no gap is given where it ends well below the cells' lowest transitions. The index is at 633 nm, from ε∞ in a finite field, with that spectrum's dispersion.", "check_against_measurements": {"summary": "Against measurements on dense films and bulk glasses of oxides and oxynitrides, this method's mean error, and its root-mean-square error in a change, were: density 1% low and 5% (45 cases); Young's modulus 18% low and 21% (29 cases); index 1% high and 3% (34 cases); dielectric constant κ 3% low and 37% (76 cases); Tauc gap 13% low and 23% (31 cases, and 1 with no value). Over amorphous materials of all sorts, they were 1% high and 2% for 50 bond lengths, and 1% high and 13% for 53 coordination numbers. No formation energy or thermal conductivity was compared.", "properties": {"density": {"bar": "met", "least_change_taken_as_resolved": "12%"}, "Young's modulus": {"bar": "missed, with an error in a change of 21% (23% among films), against a bar of 11% and 64% for predicting no change", "least_change_taken_as_resolved": "26%"}, "refractive index": {"bar": "missed, with an error in a change of 4.1% among films, against a bar of 3.5% and 19% for predicting no change", "least_change_taken_as_resolved": "7%"}, "dielectric constant κ": {"bar": "missed, with an error in a change of 37% (45% among films), against a bar of 15% and 90% for predicting no change", "least_change_taken_as_resolved": "57%"}, "Tauc gap": {"bar": "missed, with an error in a change of 23%, against a bar of 9% and 39% for predicting no change", "least_change_taken_as_resolved": "26%"}, "mean bond length": {"bar": "missed, with an error in a change of 2.7% among films, against a bar of 2% and 22% for predicting no change", "least_change_taken_as_resolved": "4%"}, "mean coordination number": {"bar": "missed, with an error in a change of 13% (15% among films), against a bar of 10% and 69% for predicting no change", "least_change_taken_as_resolved": "17%"}}}, "atoms_in_the_cell": {"Al": 3, "O": 66, "Ta": 11, "Ti": 17}, "density_g_per_cm3": 5.601, "youngs_modulus_gpa": 115.821, "mean_coordination": 5.419, "mean_bond_length_angstrom": 1.92, "formation_energy_ev_per_atom": -3.178, "bulk_modulus_gpa": 91.264, "shear_modulus_gpa": 44.945, "failures": [], "structure_from_the_learned_potential": {"cubic_cell_side_angstrom": 10.575, "positions_angstrom": {"Al": [[10.552, 8.471, 6.154], [1.748, 0.288, 2.501], [6.088, 8.214, 6.769]], "O": [[2.07, 4.153, 2.945], [7.278, 9.683, 6.982], [6.279, 6.031, 9.561], [1.012, 0.622, 8.273], [3.96, 2.38, 2.673], [7.495, 3.959, 7.787], [10.103, 8.814, 7.834], [6.601, 3.072, 3.444], [8.311, 0.925, 3.72], [5.352, 8.343, 2.757], [2.707, 3.759, 5.337], [8.623, 5.055, 10.0], [5.58, 3.866, 5.79], [3.318, 10.091, 7.121], [3.741, 0.365, 9.754], [2.877, 6.07, 10.155], [2.615, 6.951, 4.814], [10.108, 2.819, 9.374], [6.31, 3.282, 10.4], [8.005, 6.125, 4.044], [1.77, 1.203, 4.102], [2.781, 8.102, 8.435], [1.041, 4.47, 8.396], [5.713, 0.938, 0.68], [6.409, 8.631, 4.99], [9.578, 8.265, 1.057], [1.262, 7.016, 6.935], [0.439, 4.976, 4.653], [8.874, 1.489, 7.369], [1.419, 9.382, 5.79], [1.544, 1.601, 1.378], [10.217, 2.809, 3.214], [7.156, 6.795, 1.429], [5.746, 8.509, 8.517], [5.579, 6.151, 4.018], [8.256, 7.568, 9.211], [6.888, 1.097, 8.912], [8.117, 4.235, 1.889], [10.026, 7.466, 4.813], [8.961, 10.137, 9.606], [1.035, 4.173, 0.65], [3.605, 3.012, 10.483], [3.234, 6.761, 2.506], [0.317, 2.672, 6.085], [4.082, 1.58, 5.415], [6.91, 9.416, 0.57], [2.591, 2.532, 7.743], [6.724, 1.257, 5.666], [5.114, 5.181, 1.246], [8.335, 4.074, 5.217], [5.148, 2.501, 7.978], [9.327, 9.869, 5.702], [6.886, 6.629, 6.863], [8.227, 8.858, 3.325], [9.421, 5.822, 7.084], [0.317, 6.579, 9.598], [4.487, 7.631, 6.188], [0.498, 6.76, 2.529], [1.144, 9.276, 10.124], [3.642, 9.417, 4.535], [8.477, 1.552, 1.091], [3.257, 10.142, 1.918], [4.699, 8.211, 0.359], [0.541, 9.667, 2.853], [5.732, 0.244, 3.225], [3.474, 5.203, 7.606]], "Ta": [[2.445, 10.013, 8.885], [1.144, 3.075, 4.405], [7.616, 10.144, 4.9], [5.032, 9.894, 1.603], [7.874, 5.819, 8.192], [3.871, 3.596, 6.786], [10.089, 8.293, 9.867], [6.905, 4.885, 0.569], [7.046, 2.212, 7.306], [0.693, 2.472, 7.928], [8.462, 2.491, 2.696]], "Ti": [[10.052, 8.3, 2.87], [4.953, 2.056, 9.88], [7.004, 7.402, 3.11], [6.441, 7.916, 9.963], [3.995, 6.548, 0.863], [2.892, 0.141, 5.4], [6.738, 4.612, 4.552], [4.347, 7.54, 4.231], [2.45, 3.085, 1.349], [2.031, 6.154, 8.491], [1.756, 5.985, 3.448], [5.118, 1.882, 3.861], [7.565, 0.459, 10.523], [2.705, 8.139, 6.484], [8.845, 10.239, 7.694], [10.487, 4.558, 9.948], [9.44, 5.68, 5.25]]}}, "structure_relaxed_by_dft": {"cubic_cell_side_angstrom": 10.533, "positions_angstrom": {"Al": [[0.026, 8.399, 6.144], [1.707, 0.288, 2.531], [6.042, 8.207, 6.715]], "O": [[2.094, 4.156, 2.9], [7.264, 9.648, 6.977], [6.246, 6.018, 9.479], [1.127, 0.584, 8.396], [3.825, 2.307, 2.555], [7.56, 3.929, 7.656], [10.115, 8.762, 7.834], [6.404, 3.11, 3.389], [8.261, 0.985, 3.771], [5.269, 8.367, 2.671], [2.768, 3.8, 5.263], [8.558, 5.037, 9.939], [5.602, 4.016, 5.804], [3.382, 10.065, 7.198], [3.913, 0.107, 9.988], [2.812, 5.97, 10.115], [2.537, 7.026, 4.751], [10.047, 2.747, 9.398], [6.287, 3.327, 10.284], [7.879, 6.222, 4.103], [1.8, 1.18, 4.123], [2.778, 8.018, 8.427], [0.995, 4.375, 8.359], [5.772, 1.057, 0.755], [6.355, 8.644, 4.949], [9.482, 8.199, 1.066], [1.257, 6.979, 6.899], [0.468, 4.949, 4.626], [8.979, 1.433, 7.405], [1.447, 9.384, 5.851], [1.495, 1.544, 1.34], [10.274, 2.791, 3.152], [7.085, 6.812, 1.388], [5.692, 8.503, 8.454], [5.494, 6.18, 3.934], [8.224, 7.556, 9.133], [6.95, 1.087, 8.965], [8.057, 4.293, 1.913], [10.035, 7.429, 4.764], [8.988, 10.09, 9.636], [1.003, 4.146, 0.671], [3.551, 2.899, 10.361], [3.199, 6.768, 2.475], [0.347, 2.639, 6.048], [4.133, 1.614, 5.381], [6.829, 9.413, 0.544], [2.558, 2.482, 7.613], [6.763, 1.272, 5.71], [5.06, 5.125, 1.242], [8.372, 3.967, 4.737], [5.177, 2.44, 7.919], [9.325, 9.783, 5.701], [6.847, 6.634, 6.828], [8.19, 8.867, 3.314], [9.359, 5.781, 6.947], [0.287, 6.512, 9.532], [4.461, 7.576, 6.13], [0.453, 6.685, 2.463], [1.194, 9.151, 10.157], [3.65, 9.436, 4.582], [8.408, 1.657, 1.231], [3.169, 10.024, 1.992], [4.643, 8.138, 0.306], [0.496, 9.628, 2.881], [5.647, 0.247, 3.114], [3.44, 5.137, 7.596]], "Ta": [[2.537, 9.89, 8.974], [1.199, 3.066, 4.388], [7.634, 10.109, 4.906], [4.902, 9.908, 1.416], [7.845, 5.809, 8.131], [3.885, 3.55, 6.741], [10.062, 8.237, 9.852], [6.87, 4.919, 0.575], [7.082, 2.156, 7.346], [0.646, 2.378, 7.913], [8.441, 2.636, 2.89]], "Ti": [[9.998, 8.248, 2.858], [5.022, 2.062, 9.861], [6.908, 7.472, 3.069], [6.403, 7.91, 9.895], [3.944, 6.491, 0.836], [2.922, 0.191, 5.481], [6.602, 4.664, 4.451], [4.25, 7.587, 4.136], [2.422, 3.027, 1.302], [1.99, 6.062, 8.441], [1.723, 5.959, 3.405], [5.037, 1.835, 3.717], [7.614, 0.513, 0.083], [2.724, 8.112, 6.478], [8.839, 10.148, 7.737], [10.413, 4.482, 9.928], [9.388, 5.652, 5.134]]}}, "run_times": ["melt and quench on the learned potential PET-MAD-S 1.6 (with VASP's single points, to correct its pressure), 6 runs (97 to 103 atoms): 8,262 to 13,838 s each on 4 vCPUs (AMD EPYC).", "r²SCAN+rVV10 relaxation in VASP, 6 runs (97 to 103 atoms): 990 to 4,121 s each on 16 vCPUs (AMD EPYC, Intel Xeon).", "r²SCAN response to a field in VASP, 4 runs (97 to 103 atoms): 1,001 to 2,909 s each on 16 vCPUs (AMD EPYC, Intel Xeon).", "r²SCAN+rVV10 force constants in VASP, 4 runs (97 to 103 atoms): 676 to 1,886 s each on 16 vCPUs (AMD EPYC, Intel Xeon).", "r²SCAN+rVV10 elastic constants in VASP, 6 runs (97 to 103 atoms): 879 to 1,834 s each on 16 vCPUs (AMD EPYC, Intel Xeon).", "HSE06 levels in VASP, 4 runs (97 to 103 atoms): 216 to 411 s each on 16 vCPUs (AMD EPYC, Intel Xeon).", "r²SCAN optical spectrum in VASP, 4 runs (97 to 103 atoms): 844 to 1,207 s each on 16 vCPUs (AMD EPYC)."]}